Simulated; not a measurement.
{"formula": "Ba2MgAg3Zn4", "space_group": "P-4m2", "property": "electric field gradients and quadrupole couplings", "method": {"name": "r²SCAN", "program": "dft", "known_error": "In our tests on 74 crystals, 83 quadrupole couplings of various elements lay typically 10% from the measured ones, and within 25% four times in five, though small ones can be far off."}, "caution": "Some of these results are doubtful; see the notes after them.", "values": {"sites": null}, "structure": {"cell": {"a": 4.51, "c": 11.689}, "sites": [["Ba", "2g", 0, 0.5, 0.26], ["Mg", "1a", 0, 0, 0], ["Ag", "1b", 0.5, 0.5, 0], ["Ag", "2g", 0, 0.5, 0.6225], ["Zn", "1c", 0.5, 0.5, 0.5], ["Zn", "1d", 0, 0, 0.5], ["Zn", "2g", 0, 0.5, 0.8612]], "relaxed_in": "r²SCAN", "starting_structure": "a calculated one from the Alexandria database"}, "ground_state": {"method": "r²SCAN", "program": "dft", "energy_above_hull_meV_per_atom": 85, "magnetic_order": "none"}, "notes_on_the_results": {"notes": ["The gradients are for atoms at rest. Vzz is the tensor's principal value of largest size, in 10²¹ V/m², and η its asymmetry. C_Q is the size of eQVzz/h, for ⁶⁷Zn, which has spin 5/2 and Q = +122 mb (Stone, IAEA, INDC(NDS)-0833, 2021). A site's number counts its element's sites in the structure's order. None is given as a value, since a gradient at Zn didn't settle.", "The gradient at Zn1 didn't settle, since its Vzz of about +0.10 changes by 0.12 on a coarser mesh of k-points.", "At Zn2, Vzz = +1.37 along c and η = 0, so ⁶⁷Zn has C_Q = 4.05 MHz and its highest NQR line at 1.22 MHz. A coarser mesh of k-points changes it by 8%.", "At Zn3, Vzz = −2.24 along c (towards a neighbouring Ag) and η = 0.37, so ⁶⁷Zn has C_Q = 6.62 MHz and its highest NQR line at 1.93 MHz.", "Vzz at other sites: Ba +0.54, Mg −0.62, Ag1 +0.79, Ag2 −4.83. Vzz at Ag1 is unsure, since it changes much with the k-points.", "At another element's site that isn't called unsure, a coarser mesh of k-points may change the gradient by up to a quarter, or by 0.04 × 10²¹ V/m² where it is small."]}, "run_times": {"this_property": ["r²SCAN single point with electric field gradients, 2 runs (10 atoms): 16 s (784 k-points) and 33 s (1,620 k-points) on 16 vCPUs (AMD EPYC)."]}}